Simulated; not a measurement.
{"formula": "Ba2CuF6", "space_group": "Cmce", "property": "magnetic ordering temperature, exchange couplings and magnons", "method": {"name": "r²SCAN+U (U = 3 eV on Cu) fit to collinear orders' energies, with a classical Monte Carlo", "program": "The DFT code and UppASD 6.0.2", "known_error": "Our tests had too few crystals with such spins to give its error."}, "notes": ["These values belong to the calculated collinear order, which may well not be the real one, and another order would have others.", "The couplings are from the energies of collinear orders, with the relaxed crystal held. 14 runs were made, in cells of up to 36 atoms. The k-meshes have 16 to 36 points.", "The Curie–Weiss temperature is much rougher than an ordering temperature, and can have the wrong sign where couplings compete.", "With the same couplings, quantum spins S would have mean-field and Curie–Weiss temperatures (S + 1)/S times as large as these classical ones.", "With a U the couplings and magnons may still be too strong. Classical spins order too low, which can hide that in the temperature.", "The remaining notes are on the crystal's structure and ground state.", "In our tests on five chlorides and bromides, the gap in r²SCAN with a U was up to 1.5 eV too narrow. We have tested no fluoride, whose gap may be several eV too narrow.", "r²SCAN+U can choose the wrong magnetic order, or give one to a crystal that really has none."], "caution": "Some of these results are doubtful; see the notes after them.", "values": {"curie_temperature_K": null}, "structure": {"cell": {"a": 15.82, "b": 5.823, "c": 5.914}, "sites": [["Ba", "8d", 0.35, 0, 0], ["Cu", "4a", 0, 0, 0], ["F", "8d", 0.1186, 0, 0], ["F", "8e", 0.25, 0.248, 0.25], ["F", "8f", 0, 0.2132, 0.67]], "relaxed_in": "r²SCAN+U (U = 3 eV on Cu)", "starting_structure": "a calculated one from the Alexandria database"}, "ground_state": {"method": "r²SCAN+U", "program": "dft", "energy_above_hull_meV_per_atom": 0, "magnetic_order": "ferromagnetic", "kind_of_order_is_decided_in_this_method": false}, "notes_on_the_results": {"notes": ["Without a U, this fit gave KCuF₃ five times its measured temperature, so with spins on Cu none of the figures below is given as a value.", "They are fitted to E = −Σ J e·e over pairs of unit vectors, so a positive J favours parallel spins. There are 5 couplings, out to 8.4 Å, which take in those of longer bonds. Of the couplings, 1 is too small to tell from none, and taken as none. The fit has no separate term for one bond within that reach, at 8.30 Å, so its coupling is either missing or taken in by others. The fit misses the energies by 0.00 meV per spin, where those energies span 4.5 meV per spin. The spins are Cu 1.0 μB, by the orders' net moments.", "The chief couplings in meV, each with the first atom's number of such neighbours: Cu–Cu +1.12 (4 at 4.15 Å), +0.01 (2 at 5.82 Å), +0.02 (2 at 5.91 Å), −0.03 (2 at 8.30 Å).", "All of one atom's couplings add up to: Cu +4.47 meV.", "In the model this order is stable against every small turn, so no spiral, canting or other order lies lower.", "In a classical Monte Carlo (UppASD) it orders at 7.2 K, against 17 K in mean field. In one direction its order has next to no stiffness, since its layers or chains are hardly coupled or since couplings cancel, and a lone layer or chain of such spins never quite orders. So the Monte Carlo's figure is only an estimate: the temperature at which the order spreads across the finite sample that was simulated, or across one of its layers. Whether and where the real crystal orders would depend on its anisotropy and on quantum fluctuations, which are left out. The Curie–Weiss temperature is +17 K for these classical spins.", "Magnons, by UppASD's linear spin-wave theory without anisotropy: their band is 18 meV wide, and some spins twist almost freely, at least in one direction, so no stiffness is given for the long waves.", "The remaining notes are on the crystal's structure and ground state.", "The magnetic order is undecided, since the lowest states are too close to rank with confidence."]}, "run_times": {"this_property": ["r²SCAN+U single point, 7 runs (36 atoms, spin-polarised): from 16 s (24 k-points) to 23 s (18 k-points) on 16 vCPUs (AMD EPYC), summing to 2.2 min.", "r²SCAN+U single point, 7 runs (spin-polarised): from 23 s (18 atoms, 36 k-points) to 48 s (36 atoms, 16 k-points) on 4 vCPUs (AMD EPYC), summing to 4.4 min.", "UppASD, classical Heisenberg Monte Carlo temperature scan with the model's ground state and spin waves (2 spins and 10 couplings per cell, supercells of some thousands of spins): 52 s on 16 vCPUs (AMD EPYC).", "Together these used 67 vCPU-minutes."]}}